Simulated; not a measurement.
{"formula": "Nb2CuIn", "space_group": "P4/mmm", "property": "optical response and colour of a metal", "method": {"name": "r²SCAN", "program": "dft", "known_error": "In our tests on 21 metals, its reflectance near 633 nm missed the measured one by 4 percentage points in the median, but by 19 to 28 in copper, TiN and AuAl₂, and in an earlier test by 38 in VN."}, "notes": ["The spectrum is that of independent particles, without local fields or spin–orbit coupling. The free electrons' damping isn't calculated, but taken as 0.1 eV. The transitions between bands are smeared by 0.1 eV, and their lifetimes, which would smooth peaks and dips, are left out.", "A reflectance is a flat surface's at normal incidence, and the colour is that of its mirror reflection in daylight. They and ε are means over polarisations. The film is free-standing and has that mean ε, and the sunlight is AM1.5G. The sphere is far smaller than the wavelength, and a value for a range is a mean over photon energy. The dip is the lowest clear local minimum from 390 to 750 nm, and its place is only rough.", "r²SCAN puts the filled d bands of Cu too high, so any transitions from them begin too low, in a true metal by some tenths of an eV.", "The lowest plasmon is taken as the first energy at which ε₁ rises through zero with an ε₂ under 2, or under 5 if that zero is sharp. The strongest peak of energy loss can lie far higher. Over 8 eV ε₁ often grazes zero, so the plasmon can be many eV wide, and another zero could have counted. Its energy hasn't been tested against measurement."], "structure": {"cell": {"a": 3.911, "c": 4.469}, "sites": [["Nb", "2e", 0, 0.5, 0.5], ["Cu", "1a", 0, 0, 0], ["In", "1c", 0.5, 0.5, 0]], "relaxed_in": "r²SCAN", "starting_structure": "a calculated one from the Alexandria database"}, "values": {"unscreened_plasma_energy_of_free_electrons_eV": 5.4, "least_unscreened_plasma_energy_over_polarisations_eV": 3.63, "polarisation_of_plasmon_and_onset": "across c", "lowest_plasmon_eV": 15.3, "interband_onset_eV": null, "reflectance_percent": {"450 nm": 55, "550 nm": 49, "633 nm": 51, "650 nm": 52}, "permittivity_at_633_nm": {"ε1": 0.83, "ε2": 18}, "dip_in_reflectance": {"wavelength_nm": 580, "reflectance_percent": 48}, "interband_ε2": {"0.5 eV": 41, "0.75 eV": 28, "1 eV": 26, "1.25 eV": 22, "1.5 eV": 20, "2 eV": 17, "3 eV": 17, "5 eV": 9.5}, "colour_CIELAB": {"L*": 76, "a*": 2, "b*": -4, "C*": 5}, "sunlight_absorbed_by_an_opaque_piece_percent": 40, "daylight_through_a_10_nm_film_percent": 24, "width_of_hyperbolic_range_eV": 0.0, "absorption_of_a_small_sphere_in_water_um2_per_um3": {"400 to 700 nm": 13, "700 to 1350 nm": 5.6}, "mean_interband_ε2_from_800_to_2500_nm": 26}, "ground_state": {"method": "r²SCAN", "program": "dft", "energy_above_hull_meV_per_atom": 60, "magnetic_order": "none"}, "notes_on_the_results": {"notes": ["The free electrons' plasma energy is 5.40 eV (6.1 across c and 3.6 along c). The plasmon is given for light polarised across c, where the crystal conducts best. That polarisation's ε₁ first rises through zero at 1.92 eV, but with an ε₂ of 16 that is too damped to count as a plasmon. The lowest zero that is sharp, or has little loss, is the plasmon at 15.30 eV.", "Up to 8 eV, the mean ε₂ of the transitions between bands has a local peak of 23 at 2.6 eV. For light polarised across c, the ε₂ of the transitions between bands is already over 1 at 0.3 eV, the lowest energy that is looked at, so no onset is given. A clear window, in which it stays under 1 just above the plasmon, is looked for only where the plasmon lies under 5 eV.", "At 633 nm, depending on the polarisation, it reflects 49% across c and 55% along c, a contrast of 7 points by the unrounded values.", "The absorption of a small sphere of it in water has no strong, clear peak between 0.5 and 5 eV, but rises to 50 μm² per μm³ by 5 eV. The sphere's plasmon needs ε₁ near −3.5 and a small ε₂.", "From 0.92 eV to 1.91 eV, ε₁ is negative for one polarisation and positive for another, and that is the widest of several such stretches. But to count as hyperbolic it has to be larger in size than ε₂ in both, and no such range is 0.05 eV wide. Within that stretch it comes nearest at 1.28 eV, where ε is −17 + 23i across c and 9.7 + 23i along c."]}, "run_times": {"this_property": ["r²SCAN single point with independent-particle optics (4 atoms, 864 k-points, 61 bands, k·p interpolation between the k-points): 24 s on 4 vCPUs (AMD EPYC)."]}}